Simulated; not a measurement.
{"formula": "C17H19NO3", "space_group": "P2_1", "property": "orbital make-up of the electronic states", "method": {"name": "r²SCAN+rVV10, with Löwdin's projections of the states", "program": "our DFT code", "known_error": "In our tests on 61 crystals, our DFT code and VASP agreed within 0.05 eV on a centre and 1 point on a share nine times in ten, but another choice of orbitals often changes a share by 10 to 60% of itself, and typically moves a centre by 0.1 eV, or by 0.3 for an early metal's d and 0.7 for a metal's p."}, "notes": ["Our DFT code projects the states on free atoms' orbitals, made orthogonal by Löwdin's method, and our own script averages over energy, so counts and shares are approximate.", "A shell's centre is the mean energy of the middle 80% of its filled states, over all its element's atoms, and its marks are the means around their 10% and 90% points. Its count includes its share of the bonds, so a formally empty shell has one too.", "Energies are from the valence-band top, and states are counted down to −12 eV. A shell may have gaps between its marks, so its centre is a mean and needn't be a level. Weight in a distant band can pull a mark far out, and the centre too.", "The shares of the highest filled and the lowest empty state are means over any states that are degenerate with them. Those within 0.3 eV can differ, since a flatter band nearby can outweigh that state.", "The rest of the states lies in shells that aren't named, such as most elements' outer s, or in no orbital, as between the atoms.", "The remaining notes are on the crystal's structure and ground state.", "In a crystal of molecules, the gap in r²SCAN+rVV10 was typically 35 to 45% narrower than by G₀W₀ in our tests."], "caution": "Some of these results are doubtful; see the notes after them.", "values": {"filled_shells": {"C 2p": {"electrons_per_atom": 2.7, "centre_eV": -5.36, "lower_mark_eV": -9.4, "upper_mark_eV": -1.7}, "H 1s": {"electrons_per_atom": 0.6, "centre_eV": -6.02, "lower_mark_eV": -10.0, "upper_mark_eV": -3.2}, "O 2p": {"electrons_per_atom": 4.5, "centre_eV": -4.08, "lower_mark_eV": -8.0, "upper_mark_eV": -1.0}, "N 2p": {"electrons_per_atom": 3.4, "centre_eV": -6.54, "lower_mark_eV": -11.1, "upper_mark_eV": -1.8}}, "shares_within_0.3_eV_of_the_valence_band_top_percent": {"C 2p": 61, "O 2p": 32, "N 2p": 3, "H 1s": 2, "the rest": 2}, "shares_within_0.3_eV_of_the_conduction_band_bottom_percent": {"C 2p": 69, "N 2p": 17, "O 2p": 9, "H 1s": 1, "the rest": 4}, "shares_of_the_highest_filled_state_percent": {"C 2p": 60, "O 2p": 33, "N 2p": 3, "H 1s": 2, "the rest": 2}, "shares_of_the_lowest_empty_state_percent": {"C 2p": 67, "N 2p": 18, "O 2p": 10, "H 1s": 2, "the rest": 4}}, "structure": {"cell": {"a": 9.866, "b": 6.352, "c": 11.475, "beta": 104.09}, "sites": [["C", "2a", -0.0041, 0, 0.3745], ["C", "2a", -0.0043, 0.8999, 0.72], ["C", "2a", 0.1112, 0.2576, 0.2786], ["C", "2a", 0.1065, 0.0563, 0.3255], ["C", "2a", 0.1107, 0.6424, 0.6213], ["C", "2a", 0.1058, 0.8429, 0.6704], ["C", "2a", 0.1232, 0.8433, 0.0494], ["C", "2a", 0.2097, 0.4879, 0.9459], ["C", "2a", 0.2233, 0.5812, 0.5601], ["C", "2a", 0.242, 0.2908, 0.9027], ["C", "2a", 0.2781, 0.5583, 0.0585], ["C", "2a", 0.3404, 0.1639, 0.9736], ["C", "2a", 0.3529, 0.4799, 0.6413], ["C", "2a", 0.3872, 0.4359, 0.1348], ["C", "2a", 0.4121, 0.2316, 0.0899], ["C", "2a", 0.4459, 0.3882, 0.5633], ["C", "2a", 0.5013, 0.088, 0.1657], ["H", "2a", -0.0066, 0.8445, 0.4132], ["H", "2a", -0.0093, 0.0575, 0.7554], ["H", "2a", 0.0335, 0.74, 0.0465], ["H", "2a", 0.1156, 0.9827, 0.1022], ["H", "2a", 0.1241, 0.8904, 0.9581], ["H", "2a", 0.1291, 0.5831, 0.8889], ["H", "2a", 0.1987, 0.3044, 0.2428], ["H", "2a", 0.1806, 0.4689, 0.4884], ["H", "2a", 0.191, 0.9466, 0.326], ["H", "2a", 0.1872, 0.9563, 0.6665], ["H", "2a", 0.1856, 0.2411, 0.814], ["H", "2a", 0.258, 0.7181, 0.5168], ["H", "2a", 0.3244, 0.3529, 0.6952], ["H", "2a", 0.3635, 0.009, 0.9435], ["H", "2a", 0.3886, 0.2528, 0.5149], ["H", "2a", 0.4241, 0.7194, 0.3147], ["H", "2a", 0.4479, 0.7846, 0.6988], ["H", "2a", 0.4558, 0.5051, 0.4959], ["H", "2a", 0.4872, 0.4294, 0.8661], ["O", "2a", 0.2496, 0.7414, 0.1085], ["O", "2a", 0.4193, 0.8349, 0.3713], ["O", "2a", 0.4544, 0.503, 0.2379], ["N", "2a", 0.4291, 0.6338, 0.7252]], "relaxed_in": "r²SCAN+rVV10", "starting_structure": "a measured one from the Crystallography Open Database"}, "ground_state": {"method": "r²SCAN+rVV10", "program": "our DFT code", "energy_above_hull_meV_per_atom": 182, "magnetic_order": "none"}, "notes_on_the_results": {"notes": ["What a shell has below the lowest energy that is counted, as in the 2s bands of N, O and F, is left out, so its count can be short. That limit may run through a band here, so the marks and centres of N 2p may depend on it."]}, "run_times": {"this_property": ["Our DFT code, r²SCAN+rVV10 single point with density of states (80 atoms, 36 k-points, 270-point k-mesh for the density of states): 3.9 min on 16 vCPUs (AMD EPYC)."]}}